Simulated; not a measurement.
{"formula": "BaLa2CoO5", "space_group": "Immm", "property": "phonon spectrum", "method": {"name": "harmonic phonons by finite displacements in r²SCAN+U", "program": "Our DFT code for the forces and phonopy 4.13 for the interpolation, with our own scripts for the force constants and sums", "known_error": "In our tests of r²SCAN, 11 of 136 crystals with a measured structure had an imaginary mode, and in 7 crystals whose lowest mode was at 20i to 73i cm⁻¹, VASP's lay within 9 cm⁻¹ of it."}, "notes": ["The force constants are from frozen waves at 6 distinct wavevectors, on a superlattice that is at least 7 Å across.", "Its magnetic state has less symmetry than its space group, as has any distortion that comes with it, which can split modes, and where it makes two kinds of one named point, the softer is listed.", "The LO–TO splitting is from Born charges and ε∞ found by perturbation theory in our DFT code with PBEsol+U, on the crystal as relaxed in PBEsol+U, with a U of 3.32 eV on Co, so the longitudinal modes and the highest frequency are less sure than the rest.", "The optical frequencies at Γ are without the shift of the longitudinal modes.", "The zone's boundary is listed only where a wave doubles the cell.", "The dispersion's lines are in the reciprocal axes of the conventional cell, and run from Γ up to the wave that doubles the primitive cell. A point with * is interpolated, which is least sure for the lowest branches, and can make a real mode imaginary. At ζ = 0 the longitudinal modes have their shift for that direction. On a superlattice under 10 Å across, a low mode with * can be off by half or more, as one was in our test of HfVGe. The moments make some equivalent directions unlike. Each line is only one of those, and its indices don't say which.", "A negative frequency is an imaginary one.", "Wavevectors q are in the reciprocal axes of the conventional cell.", "The remaining notes are on the crystal's structure and ground state.", "In our tests on oxides, the gap in r²SCAN with a U missed measured ones by 0.5 eV on average, and was about as often too wide as too narrow.", "r²SCAN+U can choose the wrong magnetic order, or give one to a crystal that really has none."], "caution": "Some of these results are doubtful; see the notes after them.", "values": {"has_imaginary_modes": true, "most_imaginary_frequency_cm-1": -60, "most_imaginary_at": "Γ", "highest_frequency_cm-1": 696, "optical_frequencies_at_gamma_cm-1": [-60, -23, 93, 94, 122, 124, 160, 164, 168, 191, 209, 225, 237, 254, 275, 279, 281, 312, 333, 379, 392, 448, 529, 663], "highest_longitudinal_frequency_at_gamma_cm-1": 696, "frequencies_at_zone_boundary_cm-1": {"q = (0, 0, 1)": [-50, -23, 53, 77, 86, 95, 100, 105, 130, 141, 159, 166, 186, 188, 229, 235, 254, 276, 277, 281, 352, 368, 415, 428, 515, 546, 663], "q = (0, 1/2, 1/2)": [-23, 22, 67, 74, 83, 98, 104, 126, 134, 161, 162, 167, 191, 232, 248, 261, 265, 273, 280, 293, 349, 386, 396, 402, 509, 527, 663], "q = (1/2, 0, 1/2)": [29, 63, 72, 85, 94, 123, 129, 136, 137, 146, 170, 179, 211, 224, 262, 263, 273, 288, 301, 316, 325, 329, 382, 382, 478, 504, 670], "q = (1/2, 1/2, 0)": [60, 69, 73, 83, 101, 110, 123, 133, 149, 151, 191, 208, 214, 220, 255, 279, 283, 295, 308, 341, 345, 354, 360, 368, 450, 500, 669]}, "dispersion_cm-1": {"(ζ, 0, 0)": {"ζ = 0": [-60, 0, 0, 0, 37, 93, 94, 122, 124, 160, 168, 191, 200, 209, 225, 237, 254, 279, 281, 312, 333, 379, 392, 429, 448, 529, 696], "ζ = 1/2*": [29, 62, 70, 86, 103, 121, 132, 139, 139, 139, 170, 175, 204, 231, 249, 269, 284, 292, 297, 311, 325, 328, 375, 393, 470, 508, 670], "ζ = 1": [-50, -23, 53, 77, 86, 95, 100, 105, 130, 141, 159, 166, 186, 188, 229, 235, 254, 276, 277, 281, 352, 368, 415, 428, 515, 546, 663]}, "(0, ζ, 0)": {"ζ = 0": [-36, -23, 0, 0, 0, 94, 110, 122, 132, 160, 164, 168, 191, 209, 225, 254, 275, 279, 281, 311, 312, 379, 392, 448, 485, 529, 663], "ζ = 1/2*": [-23, 59, 66, 71, 79, 81, 99, 117, 159, 161, 164, 170, 181, 233, 242, 255, 270, 272, 278, 298, 349, 383, 395, 410, 511, 523, 663], "ζ = 1": [-50, -23, 53, 77, 86, 95, 100, 105, 130, 141, 159, 166, 186, 188, 229, 235, 254, 276, 277, 281, 352, 368, 415, 428, 515, 546, 663]}, "(0, 0, ζ)": {"ζ = 0": [-60, -23, 0, 0, 0, 93, 105, 122, 124, 160, 164, 168, 207, 209, 225, 237, 254, 275, 281, 312, 333, 355, 392, 448, 515, 529, 663], "ζ = 1/2*": [-55, -22, 30, 48, 74, 93, 97, 112, 116, 161, 163, 167, 198, 200, 227, 234, 254, 275, 279, 291, 352, 356, 406, 435, 516, 539, 663], "ζ = 1": [-50, -23, 53, 77, 86, 95, 100, 105, 130, 141, 159, 166, 186, 188, 229, 235, 254, 276, 277, 281, 352, 368, 415, 428, 515, 546, 663]}}, "density_of_states": {"bin_width_cm-1": 40, "percent_of_modes": [2, 11, 11, 11, 9, 8, 10, 9, 7, 7, 2, 3, 4, 1, 0, 0, 3, 1], "percent_imaginary": 2.2}, "mean_frequency_cm-1": null, "zero_point_energy_meV_per_atom": null, "vibrational_entropy_J_per_K_mol_atoms": null, "isochoric_heat_capacity_J_per_K_mol_atoms": null}, "structure": {"cell": {"a": 3.866, "b": 6.063, "c": 11.983}, "sites": [["Ba", "2a", 0, 0, 0], ["La", "4j", 0.5, 0, 0.2974], ["Co", "2c", 0.5, 0.5, 0], ["O", "2d", 0.5, 0, 0.5], ["O", "8l", 0, 0.2436, 0.3568]], "relaxed_in": "r²SCAN+U (U = 2.3 eV on Co)", "starting_structure": "a calculated one from the Open Quantum Materials Database"}, "ground_state": {"method": "r²SCAN+U", "program": "our DFT code", "energy_above_hull_meV_per_atom": 18, "magnetic_order": "antiferromagnetic"}, "notes_on_the_results": {"notes": ["There are imaginary modes at 3 of the 6 wavevectors that were calculated. The lowest calculated mode is 60i cm⁻¹ at Γ. It has 44% of its kinetic energy on O, 21% on Ba, 20% on Co and 15% on La, and moves the atoms mostly along b. O moves furthest. So the crystal would distort at 0 K, unless zero-point motion prevents it. Heat can make such a structure stable, which harmonic phonons can't show.", "The sums over the modes don't count as values, since they need every mode to be real. With every imaginary mode, which is 2.2% of all, taken as a real one of the same size, the sums over the zone give a mean frequency of 242 cm⁻¹, a zero-point energy of 45.0 meV per atom, and at 298 K an entropy of 28.8 and a heat capacity of 21.7 J/(K·mol of atoms). The lowest gap in the spectrum runs from 546 to 663 cm⁻¹.", "The forces are those of its calculated antiferromagnetic order at 0 K.", "The remaining notes are on the crystal's structure and ground state.", "The crystal lies 18 meV per atom above another structure of this formula, one from our own calculations in space group I4/mcm."]}, "run_times": {"this_property": ["Our DFT code, r²SCAN+U single point, 80 runs (spin-polarised): from 25 s (18 atoms, 96 k-points) to 3.7 min (36 atoms, 48 k-points) on 16 vCPUs (Intel Xeon), summing to 2.4 h.", "Our DFT code, PBEsol+U single point, 4 runs (18 atoms, spin-polarised): from 15 s (3×3×3 k-mesh, light settings) to 29 s (32 k-points) on 4 vCPUs (Intel Xeon), summing to 86 s.", "Our DFT code, PBEsol+U single point (18 atoms, 160 k-points, spin-polarised): 29 s on 16 vCPUs (Intel Xeon).", "Our DFT code, PBEsol+U search for the lowest filling of the orbitals, 2 runs (18 atoms, 8 k-points, spin-polarised, light settings): 10 to 74 s each on 4 vCPUs (Intel Xeon).", "Our DFT code, PBEsol+U relaxation (18 atoms, 32 k-points, spin-polarised, 6 steps): 13 s on 16 vCPUs (Intel Xeon).", "Our DFT code, PBEsol+U single point with band energies, 3 runs (18 atoms, 160 k-points, spin-polarised): from 26 s (bands at 10 k-points) to 63 s (bands at 68 k-points) on 16 vCPUs (Intel Xeon), summing to 2.0 min.", "Our DFT code, PBEsol+U DFPT permittivity and Born charges with their ground state (18 atoms, 63 k-points, further k-points of its own for the field's response, spin-polarised): 2.8 min on 16 vCPUs (Intel Xeon).", "phonopy, phonon spectrum and thermal properties from given force constants (9 atoms): 3 s on 4 vCPUs (AMD EPYC).", "phonopy, phonon density of states from given force constants (9 atoms): 3 s on 4 vCPUs (AMD EPYC).", "phonopy, phonon dispersion from given force constants (9 atoms): 2 s on 4 vCPUs (AMD EPYC).", "Together these used 40 vCPU-hours."]}}